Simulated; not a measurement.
{"material": "amorphous SiO₂/largely crystalline HfO₂ with an oxide layer of 75% Th and 25% Mg", "family": "dipole layers between amorphous silica and largely crystalline hafnia", "design": {"dopant": "Th", "codopant": "Mg", "share": 25}, "added_cations_1e14_per_cm2": {"Mg": 1.81, "Th": 5.44}, "method": "Learned potentials made this structure. NEP89 quenched the two films, and PET-MAD relaxed them, and then, with every mass set to 25 u, melted the middle of the stack at 5000 K, held it at 3200 K for 4.5 ps, cooled it to 1400 K in 9 ps and then to 100 K, and relaxed it. r²SCAN at 500 eV (PAW, Γ point, dipole correction) then relaxed it for up to 12 steps, towards 0.12 eV/Å. Atoms tagged 0 stayed where the potentials put them, and those tagged 2 moved as one body. The undoped stacks' and crystalline oxides' values were calculated beforehand in the DFT code, with the same PAW files. A threshold shift is the vacuum step of a blank, which is the same stack with a layer of HfO₂, less this stack's.", "check_against_measurements": "This method missed its check: for six elements, differences between mean shifts were 0.32 V off, where 0.25 was allowed and predicting no change gives 0.44. That supports a large change's direction, and not its size. The other quantities are unchecked. No measured shift was compared for Th.", "limits": "There is no silicon channel, gate metal or fixed charge, and the layer was put at the interface by hand. The potentials have no explicit long-range electrostatics. PET-MAD's energies favour large dipoles more than r²SCAN's do, so it probably exaggerates differences between layers. The slab's free faces can set its gap. The melt's height is fixed by an assumed volume for each oxide, which the added thickness mostly repeats.", "note": "This is one small glass. Its step scatters from glass to glass by 0.6 to 1.2 V, depending on the layer, so only the mean of many is a prediction. A state's shares are as the DFT code divides it among the atoms, and another division would give other shares.", "zero_of_the_shifts": "The blank only adds HfO₂ to HfO₂, which should shift nothing, yet its vacuum step lies 0.26 ± 0.05 V from that of the stack with no layer, for an unknown cause. So the zero of these shifts is unsure by about that much, and those from the blank were mostly more negative than the measured ones.", "threshold_shift_of_all_cells_V": {"mean": -0.426, "standard_error": 0.066, "cells": 126, "mean_from_the_stack_with_no_layer": -0.151}, "r2SCAN": {"vacuum_step_hafnia_less_silica_eV": -2.074, "slab_gap_eV": 3.677, "highest_filled_state_shares": {"O": 0.95, "Si": 0.04, "Hf": 0.0, "Th": 0.01, "Mg": 0.0}, "lowest_empty_state_shares": {"O": 0.4, "Si": 0.0, "Hf": 0.6, "Th": 0.0, "Mg": 0.01}, "threshold_shift_V": 0.447, "largest_force_left_eV_per_angstrom": 1.303, "dopants": {"Mg": {"effective_coordination_number": 4.61, "oxygen_bond_angstrom": 2.072, "share_of_its_oxygens_on_Si": 0.4, "share_of_its_oxygens_on_Hf": 0.7}, "Th": {"effective_coordination_number": 5.67, "oxygen_bond_angstrom": 2.336, "share_of_its_oxygens_on_Si": 0.47, "share_of_its_oxygens_on_Hf": 0.59}}, "Si_O_Si_bridges": 41, "oxygens_on_one_Si": 15, "O_O_bonds": 0}, "structure_from_the_learned_potentials": {"cell_angstrom": [10.5, 10.5, 29.0], "elements": "O O O Si O Si Si Si O O O O O O Si O Si Si O O O O O O Si O Si O O Si Si Si O Si O O O Si Si O O O O O O O O Si O O O Si O Si O O O O O O Si O Si O Si O Si O Si O Si O O O O O O O Hf O O O O O O Hf Hf Hf O Hf O Hf O O Hf O O O O O O O O O O Hf O O Hf O O O O Hf O Hf Hf O O O O Hf O Hf O O Hf O O O Hf Hf O O Hf Hf Hf Hf O Hf Hf O O Hf Th O O O Th O O O O Mg O O Th Mg Th O O O O Th O Th", "tags": "1010001111111110011110001100010101011111001110111010111000000010011100001121121121221222111112221212112112221122111122222121122111112122222122211111111111111111111111", "positions_angstrom": [[1.246, 7.907, 16.81], [4.009, 0.845, 5.692], [2.903, 1.278, 12.696], [4.506, 9.771, 5.807], [3.148, 3.468, 6.16], [2.521, 4.906, 6.756], [2.606, 5.096, 9.665], [8.401, 2.964, 9.042], [0.268, 1.48, 12.157], [9.174, 6.446, 11.007], [3.3, 10.233, 15.972], [2.571, 0.035, 10.516], [0.992, 5.5, 9.706], [2.807, 7.806, 19.228], [7.172, 0.631, 16.143], [4.399, 2.02, 8.052], [7.486, 9.611, 5.999], [5.497, 1.586, 9.191], [0.131, 4.155, 11.805], [4.69, 1.826, 10.627], [7.024, 0.789, 12.449], [7.993, 0.663, 5.857], [10.472, 0.589, 6.242], [8.596, 8.468, 5.584], [9.791, 2.772, 11.96], [5.667, 6.877, 11.36], [9.773, 7.464, 6.14], [3.448, 8.718, 5.096], [9.188, 4.302, 8.27], [3.726, 0.776, 11.389], [3.411, 1.947, 6.755], [8.692, 8.046, 11.327], [0.634, 7.739, 5.251], [1.367, 0.925, 13.256], [2.069, 1.305, 7.413], [4.746, 10.143, 12.042], [1.363, 9.884, 13.716], [6.354, 9.846, 12.326], [0.117, 5.659, 11.114], [6.13, 4.504, 12.264], [2.666, 6.396, 6.048], [0.243, 10.16, 8.638], [9.232, 8.728, 9.983], [6.759, 2.676, 9.117], [1.014, 6.371, 12.245], [9.349, 5.873, 6.067], [4.027, 8.641, 9.965], [2.569, 8.902, 10.641], [1.33, 8.21, 9.857], [8.902, 1.745, 8.136], [5.894, 10.484, 9.253], [9.834, 4.478, 6.781], [2.764, 4.032, 10.877], [6.073, 6.052, 12.69], [7.425, 6.609, 13.306], [1.863, 9.152, 6.936], [10.144, 7.732, 7.717], [6.03, 9.548, 5.226], [9.42, 3.087, 5.976], [0.948, 4.583, 6.93], [9.185, 1.55, 6.535], [3.348, 5.159, 8.113], [4.763, 7.219, 10.102], [7.209, 9.273, 7.562], [2.166, 7.961, 5.822], [8.588, 6.155, 19.133], [10.493, 8.632, 9.021], [8.909, 2.924, 13.322], [1.078, 0.036, 7.298], [4.611, 9.432, 7.405], [5.838, 8.989, 8.36], [5.655, 7.423, 8.748], [3.995, 7.537, 16.305], [3.367, 2.993, 19.459], [1.875, 4.478, 23.852], [7.226, 7.256, 16.03], [2.7, 8.372, 12.145], [4.314, 0.969, 23.901], [1.917, 1.785, 18.951], [8.573, 0.704, 19.864], [1.91, 2.732, 21.895], [7.638, 3.233, 19.08], [1.874, 0.978, 23.848], [7.127, 7.973, 23.852], [3.119, 0.144, 19.017], [5.752, 4.472, 22.378], [0.504, 4.475, 22.376], [8.42, 6.221, 23.476], [2.283, 7.02, 14.369], [5.3, 2.779, 19.542], [3.839, 4.884, 16.314], [8.027, 8.226, 14.411], [1.063, 5.659, 17.874], [4.317, 4.471, 23.902], [5.752, 0.97, 22.379], [9.565, 0.974, 23.904], [6.255, 5.533, 17.795], [1.912, 9.723, 21.894], [6.042, 8.117, 20.068], [9.568, 4.473, 23.902], [0.321, 7.921, 20.211], [0.374, 4.488, 20.299], [9.883, 2.726, 22.086], [4.097, 3.362, 13.868], [6.1, 9.019, 13.727], [8.418, 9.721, 23.477], [9.888, 9.726, 22.088], [4.635, 2.721, 22.089], [6.989, 9.969, 19.426], [9.036, 4.672, 16.62], [7.162, 6.224, 21.893], [9.886, 6.224, 22.083], [5.916, 1.231, 15.225], [7.294, 3.759, 17.116], [8.599, 8.872, 18.702], [9.348, 2.69, 19.902], [8.417, 2.723, 23.479], [4.637, 9.72, 22.086], [7.163, 9.718, 21.895], [7.127, 4.475, 23.849], [1.876, 7.972, 23.846], [2.271, 6.171, 16.22], [1.913, 6.22, 21.89], [1.374, 6.276, 19.725], [1.413, 4.64, 15.089], [4.637, 6.221, 22.086], [0.501, 0.977, 22.379], [5.722, 0.913, 20.241], [6.371, 4.257, 15.362], [5.46, 2.742, 17.574], [10.123, 9.797, 19.586], [5.482, 6.096, 15.938], [9.568, 7.971, 23.898], [0.482, 1.105, 20.328], [0.504, 7.972, 22.374], [5.755, 7.97, 22.379], [3.168, 6.22, 23.474], [3.167, 2.722, 23.477], [4.317, 7.97, 23.902], [6.762, 6.221, 19.659], [3.168, 9.72, 23.476], [7.16, 2.721, 21.896], [7.124, 0.972, 23.849], [2.524, 9.21, 17.532], [0.048, 3.024, 15.983], [9.356, 8.499, 12.722], [6.626, 0.088, 17.594], [3.507, 6.261, 10.324], [6.666, 2.756, 13.444], [2.065, 2.357, 17.05], [8.9, 2.784, 10.58], [9.773, 7.49, 15.095], [8.116, 2.021, 16.298], [3.343, 9.334, 20.415], [5.714, 4.596, 20.31], [0.786, 10.208, 18.08], [9.398, 6.952, 17.18], [0.632, 7.948, 13.496], [3.916, 2.422, 15.838], [4.844, 6.284, 13.807], [1.276, 1.905, 14.542], [7.216, 8.823, 11.374], [8.046, 10.014, 15.401], [3.671, 8.867, 14.141], [10.42, 2.578, 18.3], [2.725, 4.93, 12.995]]}, "structure_after_r2SCAN": {"cell_angstrom": [10.5, 10.5, 29.0], "elements": "O O O Si O Si Si Si O O O O O O Si O Si Si O O O O O O Si O Si O O Si Si Si O Si O O O Si Si O O O O O O O O Si O O O Si O Si O O O O O O Si O Si O Si O Si O Si O Si O O O O O O O Hf O O O O O O Hf Hf Hf O Hf O Hf O O Hf O O O O O O O O O O Hf O O Hf O O O O Hf O Hf Hf O O O O Hf O Hf O O Hf O O O Hf Hf O O Hf Hf Hf Hf O Hf Hf O O Hf Th O O O Th O O O O Mg O O Th Mg Th O O O O Th O Th", "tags": "1010001111111110011110001100010101011111001110111010111000000010011100001121121121221222111112221212112112221122111122222121122111112122222122211111111111111111111111", "positions_angstrom": [[1.65, 8.08, 16.957], [4.009, 0.845, 5.692], [2.976, 1.616, 12.463], [4.506, 9.771, 5.807], [3.148, 3.468, 6.16], [2.521, 4.906, 6.756], [2.792, 5.043, 9.67], [8.404, 2.989, 9.002], [0.315, 1.542, 11.939], [9.509, 6.531, 11.117], [3.655, 10.257, 15.843], [2.686, 0.094, 10.429], [1.275, 5.657, 9.764], [3.342, 7.836, 19.287], [7.747, 1.078, 16.16], [4.399, 2.02, 8.052], [7.486, 9.611, 5.999], [5.54, 1.589, 9.13], [0.322, 4.182, 11.685], [4.785, 1.924, 10.55], [6.92, 1.271, 12.372], [7.993, 0.663, 5.857], [10.472, 0.589, 6.242], [8.596, 8.468, 5.584], [9.869, 2.868, 11.835], [5.539, 7.489, 11.484], [9.773, 7.464, 6.14], [3.448, 8.718, 5.096], [9.188, 4.302, 8.27], [3.815, 0.886, 11.281], [3.411, 1.947, 6.755], [8.758, 8.107, 11.455], [0.634, 7.739, 5.251], [1.467, 1.212, 13.066], [2.069, 1.305, 7.413], [4.837, 10.291, 12.006], [1.556, 10.283, 13.744], [6.489, 10.236, 12.345], [0.402, 5.766, 11.163], [6.34, 5.068, 12.217], [2.666, 6.396, 6.048], [0.243, 10.16, 8.638], [9.018, 8.559, 9.894], [6.776, 2.687, 9.027], [1.385, 6.238, 12.383], [9.349, 5.873, 6.067], [3.704, 8.401, 9.785], [2.463, 8.981, 10.631], [1.108, 8.327, 10.055], [8.902, 1.745, 8.136], [5.844, 10.457, 9.272], [9.834, 4.478, 6.781], [2.81, 3.802, 10.692], [6.29, 6.602, 12.625], [7.751, 7.26, 12.798], [1.863, 9.152, 6.936], [10.144, 7.732, 7.717], [6.03, 9.548, 5.226], [9.42, 3.087, 5.976], [0.948, 4.583, 6.93], [9.185, 1.55, 6.535], [3.348, 5.159, 8.113], [4.735, 7.239, 10.113], [7.209, 9.273, 7.562], [2.166, 7.961, 5.822], [9.547, 6.592, 19.234], [10.354, 8.651, 9.047], [9.036, 3.096, 13.191], [1.078, 0.036, 7.298], [4.611, 9.432, 7.405], [5.838, 8.989, 8.36], [5.655, 7.423, 8.748], [4.421, 7.816, 16.491], [3.972, 3.037, 19.205], [2.601, 4.756, 23.871], [7.697, 7.711, 15.799], [2.671, 8.603, 12.172], [5.04, 1.247, 23.921], [2.52, 1.746, 18.754], [9.222, 1.046, 19.851], [2.636, 3.01, 21.914], [8.589, 3.939, 19.122], [2.6, 1.256, 23.867], [7.852, 8.251, 23.872], [3.845, 0.161, 18.923], [6.477, 4.75, 22.398], [1.229, 4.753, 22.395], [9.146, 6.499, 23.495], [2.655, 7.284, 14.466], [5.84, 3.072, 19.684], [4.444, 5.264, 16.605], [8.464, 8.818, 14.256], [1.59, 5.791, 17.859], [5.042, 4.749, 23.922], [6.477, 1.248, 22.399], [10.29, 1.252, 23.923], [7.177, 6.074, 17.789], [2.638, 10.001, 21.913], [6.864, 8.344, 20.085], [10.293, 4.751, 23.921], [0.96, 8.314, 20.285], [0.992, 4.682, 20.337], [10.609, 3.004, 22.105], [4.49, 3.488, 13.978], [6.382, 9.528, 13.824], [9.144, 9.999, 23.497], [10.614, 10.004, 22.108], [5.361, 2.999, 22.108], [7.652, 10.295, 19.384], [9.667, 5.014, 16.432], [7.887, 6.502, 21.912], [10.612, 6.502, 22.102], [6.49, 1.753, 15.353], [7.966, 4.168, 17.147], [9.242, 9.235, 18.607], [10.119, 3.058, 19.934], [9.143, 3.001, 23.498], [5.362, 9.998, 22.105], [7.888, 9.996, 21.914], [7.852, 4.753, 23.868], [2.602, 8.25, 23.865], [2.777, 6.407, 16.246], [2.638, 6.498, 21.909], [1.758, 6.55, 19.656], [2.066, 4.755, 15.267], [5.362, 6.499, 22.105], [1.226, 1.255, 22.398], [6.398, 1.22, 20.27], [6.777, 4.625, 15.5], [6.285, 3.125, 17.797], [10.74, 10.092, 19.589], [6.044, 6.541, 16.03], [10.294, 8.249, 23.918], [1.215, 1.342, 20.352], [1.229, 8.25, 22.393], [6.48, 8.248, 22.398], [3.893, 6.498, 23.494], [3.892, 3.0, 23.496], [5.042, 8.248, 23.922], [7.689, 6.467, 19.729], [3.894, 9.998, 23.496], [7.886, 2.999, 21.915], [7.849, 1.25, 23.868], [3.168, 9.291, 17.465], [0.633, 3.209, 16.107], [9.745, 8.766, 12.581], [7.23, 0.403, 17.565], [3.923, 5.938, 10.415], [6.826, 3.205, 13.341], [2.647, 2.292, 16.823], [8.889, 2.893, 10.544], [10.176, 7.986, 14.983], [8.771, 2.368, 16.476], [3.936, 9.409, 20.389], [6.404, 4.891, 20.317], [1.455, 10.468, 18.114], [9.836, 7.295, 17.011], [0.995, 8.123, 13.358], [4.648, 3.04, 16.169], [5.496, 6.842, 14.034], [1.356, 2.616, 13.99], [7.501, 9.331, 11.51], [8.607, 10.538, 15.282], [3.985, 9.026, 14.078], [11.166, 2.774, 18.324], [2.607, 4.284, 12.902]]}, "run_times": ["melt and quench of 2 cells with the learned potential PET-MAD, 64 runs (166 atoms): 3,061 to 6,061 s each on 4 vCPUs (AMD EPYC, Intel Xeon).", "r²SCAN relaxation, 127 runs (166 atoms): 162 to 914 s each on 16 vCPUs (AMD EPYC, Intel Xeon).", "HSE06 single point, 4 runs (166 atoms): 492 to 948 s each on 16 vCPUs (AMD EPYC, Intel Xeon)."]}